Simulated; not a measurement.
{"formula": "PtS2O6F2", "space_group": "P-3", "property": "effective masses", "method": {"name": "r²SCAN+rVV10 without spin–orbit coupling or phonons, as the bare bands' conductivity masses, averaged over each edge's carriers at 300 K", "program": "The DFT code and BoltzTraP2 26.3.1"}, "notes": ["A carrier's mass is the harmonic mean over directions.", "The distance to the next band is the least at one k-point, among the states within 0.1 eV of the edge.", "A density-of-states mass is that of one band with both spins which would hold as many carriers.", "Spin–orbit coupling on its heavy atoms can change the masses markedly.", "The moments are held in their order, which a real crystal may have lost at 300 K. Another order, even of nearly the same energy, can halve or double a heavy mass.", "Values are capped at 50 mₑ. A heavier mass is only rough, and the interpolation's noise can make it far too light.", "Coordinates of k are in the reciprocal axes of the conventional cell.", "The remaining notes are on the crystal's structure and ground state.", "Without a U, the gap in r²SCAN+rVV10 of a compound with moments on an open d shell can be several times too narrow.", "With spin–orbit coupling a gap in r²SCAN+rVV10 is usually too narrow, so it needn't be nearer the real one than the gap without.", "The magnetic orders were compared without spin–orbit coupling, which is strong on Pt, and can change which is lowest.", "r²SCAN+rVV10 can choose the wrong magnetic order, or give one to a crystal that really has none."], "caution": "Some of these results are doubtful; see the notes after them.", "values": {"electron_mass_mₑ": 39, "electron_masses_by_direction_mₑ": {"in the ab plane": 35, "along c": 49}, "electron_density_of_states_mass_mₑ": 23, "effective_density_of_conduction_states_at_300_K_per_cm3": 2.8e+21, "conduction_bottom_at": "near k = (0.33, −0.15, 0.35)", "distance_to_the_next_conduction_band_of_its_spin_eV": 0.0, "distance_to_the_conduction_bottom_of_the_other_spin_eV": 1.42, "hole_mass_mₑ": 4.0, "hole_masses_by_direction_mₑ": {"in the ab plane": 2.7, "along c": "over 50"}, "hole_density_of_states_mass_mₑ": 6.8, "effective_density_of_valence_states_at_300_K_per_cm3": 4.5e+20, "valence_top_at": "M", "distance_to_the_next_valence_band_of_its_spin_eV": 0.14, "distance_to_the_valence_top_of_the_other_spin_eV": 0.82}, "structure": {"cell": {"a": 4.989, "c": 6.981}, "sites": [["Pt", "1a", 0, 0, 0], ["S", "2d", "1/3", "2/3", 0.24], ["O", "6g", 0.0506, 0.3833, 0.1914], ["F", "2d", "1/3", "2/3", 0.4634]], "relaxed_in": "r²SCAN+rVV10", "starting_structure": "a calculated one from the Alexandria database"}, "ground_state": {"method": "r²SCAN+rVV10", "program": "dft", "energy_above_hull_meV_per_atom": 79, "magnetic_order": "ferromagnetic", "kind_of_order_is_decided_in_this_method": false}, "notes_on_the_results": {"notes": ["Holes, whose edge lies at M: 2.71 mₑ in the ab plane and 60 along c, with a harmonic mean of 3.97. Their density-of-states mass, that of one band with both spins which would hold as many carriers as all their valleys do, is 6.80 mₑ. At the edge's own wavevector, the next band of its spin lies 0.39 eV lower. Among the states within 0.1 eV of the edge, that vertical distance falls to about 0.14 eV. The other spin's edge lies about 0.82 eV lower.", "The gap of these bands, 1.96 eV, is well under HSE06's, 3.36, so their edges may be other states than the real ones, or have other shapes.", "The remaining notes are on the crystal's structure and ground state.", "The magnetic order is undecided, since the lowest states are too close to rank with confidence."], "on_the_method": {"known_error": "We have no test on magnets or on bands as narrow as its electrons' and holes', whose masses depend strongly on the functional, and whose real carriers often hop as small polarons."}}, "run_times": {"this_property": ["r²SCAN+rVV10 single point with band energies, 6 runs (11 atoms, 288 k-points, spin-polarised): from 7 s (bands at 1 k-point) to 24 s (bands at 320 k-points) on 16 vCPUs (AMD EPYC), summing to 80 s.", "BoltzTraP2, band interpolation and Boltzmann transport (11 atoms, 4 bands, 390 irreducible k-points): 6 s on 4 vCPUs (Intel Xeon).", "Together these used 22 vCPU-minutes."]}}